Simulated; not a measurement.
{"formula": "CsPbI3", "space_group": "Pnma", "property": "relaxed structure and ground state", "method": {"name": "vdW-DF3-opt2", "program": "VASP 6.6.1", "in_general": "The crystal is relaxed with density functional theory in VASP, a plane-wave PAW code, using vdW-DF3-opt2, a nonlocal van der Waals functional, with spin. DFT starts from a learned potential's guess (PET-MAD or PET-OMat) where that lies near the starting structure, and from the starting structure too where the guess goes far. A few collinear magnetic orders are tried wherever a moment survives, and the relaxation keeps the starting symmetry unless such an order lowers it. All this is at 0 K, for perfectly ordered crystals, without zero-point energy, spin–orbit coupling or a Hubbard U. VASP gives the energies, forces and stresses, and our own optimiser moves the atoms and the cell, with the stress corrected for the finite cutoff.", "caveats": ["Spin–orbit coupling, which is left out, may narrow this gap. In our tests on 186 insulators with lead, pooled over methods from PBE and r²SCAN to hybrids and G₀W₀, it took 0.3 eV off the gap in the median, and up to 1.4.", "Two forms have this group. This is the yellow one, and the black perovskite is calculated apart."]}, "values": {"volume_Å3_per_atom": 43.96, "density_g_per_cm3": 5.45, "formation_energy_eV_per_atom": -1.052, "band_gap_eV": 2.39, "least_direct_gap_eV": 2.42, "magnetic_order": "none"}, "structure": {"cell": {"a": 10.389, "b": 4.787, "c": 17.676}, "sites": [["Cs", "4c", 0.0834, 0.25, 0.1716], ["Pb", "4c", 0.3394, 0.25, 0.9388], ["I", "4c", 0.1984, 0.25, 0.7845], ["I", "4c", 0.3405, 0.25, 0.5026], ["I", "4c", 0.4653, 0.25, 0.1148]], "relaxed_in": "vdW-DF3-opt2", "starting_structure": "a measured one from the Crystallography Open Database", "before_relaxation": {"space_group": "Pnma", "cell": {"a": 10.45, "b": 4.796, "c": 17.76}, "sites": [["Cs", "4c", 0.0843, 0.25, 0.1709], ["Pb", "4c", 0.3397, 0.25, 0.938], ["I", "4c", 0.2009, 0.25, 0.7872], ["I", "4c", 0.3367, 0.25, 0.5016], ["I", "4c", 0.4681, 0.25, 0.1145]]}}, "measured": ["Measured at 295 K: a = 10.450 Å, b = 4.796 Å and c = 17.760 Å (Straus et al., Journal of the American Chemical Society, 2019; COD 4127358). The relaxed volume is 1.2% smaller. In the measured cell, the relaxed fractional coordinates put every atom within 0.06 Å of its measured place."], "notes_on_the_results": {"notes": ["Relaxed CsPbI₃: space group Pnma, 20 atoms in the primitive cell, 43.96 Å³ per atom, 5.45 g/cm³", "Neighbours: Cs has 9 I at 3.85 to 4.09 Å. Pb has 6 I at 3.10 to 3.37 Å [PbI₆ octahedron, angles 84 to 95°]. I1 has 1 Pb at 3.10 Å and 4 Cs (2 at 3.85 and 2 at 3.86 Å). I2 has 2 Pb at 3.24 Å (95° apart) and 3 Cs (2 at 3.91 and 1 at 3.98 Å). I3 has 3 Pb (2 at 3.28 and 1 at 3.37 Å) and 2 Cs at 3.97 and 4.09 Å.", "Formation energy: −1.052 eV per atom, from bcc Cs (space group Im-3m), fcc Pb (space group Fm-3m) and solid I₂ (space group Cmce).", "Magnetism: no moments survive from a start with parallel spins.", "Band gap (vdW-DF3-opt2): 2.39 eV, indirect, from a point near k = (0, 0.16, 0) to the zone-boundary point k = (0.5, 0, 0.5). The least direct gap is 2.42 eV, at a point near k = (0.41, 0, 0). Spin–orbit coupling, which is left out, may narrow this gap. In our tests on 186 insulators with lead, pooled over methods from PBE and r²SCAN to hybrids and G₀W₀, it took 0.3 eV off the gap in the median, and up to 1.4. Here k is in the reciprocal axes of the conventional cell."]}, "run_times": {"this_calculation": ["VASP, vdW-DF3-opt2 single point (20 atoms, 6 k-points, spin-polarised, light settings): 2.0 min on 32 vCPUs (AMD EPYC).", "The learned potential PET-OMat, finite-difference Hessian to precondition DFT's relaxation, 2 runs (20 atoms): 12 s each on 4 vCPUs (AMD EPYC).", "VASP, vdW-DF3-opt2 relaxation, 2 runs (20 atoms): 4.8 min (6 k-points, 5 steps) and 7.8 min (30 k-points, 3 steps) on 32 vCPUs.", "VASP, vdW-DF3-opt2 single point with band energies (20 atoms, 12 k-points, bands at 76 k-points): 8.4 min on 32 vCPUs (Intel Xeon).", "Together these used 12 vCPU-hours."]}}